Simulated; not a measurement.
{"material": "amorphous SiO₂/largely crystalline HfO₂ with an oxide layer of 50% Hg and 50% Mo", "family": "dipole layers between amorphous silica and largely crystalline hafnia", "design": {"dopant": "Mo", "codopant": "Hg", "share": 50}, "added_cations_1e14_per_cm2": {"Hg": 3.63, "Mo": 3.63}, "method": "Learned potentials made this structure. NEP89 quenched the two films, and PET-MAD relaxed them, and then, with every mass set to 25 u, melted the middle of the stack at 5000 K, held it at 3200 K for 4.5 ps, cooled it to 1400 K in 9 ps and then to 100 K, and relaxed it. r²SCAN at 500 eV (PAW, Γ point, dipole correction) then relaxed it for up to 12 steps, towards 0.12 eV/Å. Atoms tagged 0 stayed where the potentials put them, and those tagged 2 moved as one body. The undoped stacks' and crystalline oxides' values were calculated beforehand in the DFT code, with the same PAW files. A threshold shift is the vacuum step of a blank, which is the same stack with a layer of HfO₂, less this stack's.", "check_against_measurements": "This method missed its check: for six elements, differences between mean shifts were 0.32 V off, where 0.25 was allowed and predicting no change gives 0.44. That supports a large change's direction, and not its size. The other quantities are unchecked. No measured shift was compared for Hg. No measured shift was compared for Mo.", "limits": "There is no silicon channel, gate metal or fixed charge, and the layer was put at the interface by hand. The potentials have no explicit long-range electrostatics. PET-MAD's energies favour large dipoles more than r²SCAN's do, so it probably exaggerates differences between layers. The slab's free faces can set its gap. The melt's height is fixed by an assumed volume for each oxide, which the added thickness mostly repeats.", "note": "This is one small glass. Its step scatters from glass to glass by 0.6 to 1.2 V, depending on the layer, so only the mean of many is a prediction. A state's shares are as the DFT code divides it among the atoms, and another division would give other shares.", "zero_of_the_shifts": "The blank only adds HfO₂ to HfO₂, which should shift nothing, yet its vacuum step lies 0.26 ± 0.05 V from that of the stack with no layer, for an unknown cause. So the zero of these shifts is unsure by about that much, and those from the blank were mostly more negative than the measured ones.", "threshold_shift_of_all_cells_V": {"mean": -0.669, "standard_error": 0.073, "cells": 98, "mean_from_the_stack_with_no_layer": -0.416}, "left_out_of_the_mean_because": "the gap was under 0.2 eV", "r2SCAN": {"vacuum_step_hafnia_less_silica_eV": -1.767, "slab_gap_eV": 0.051, "highest_filled_state_shares": {"O": 0.89, "Si": 0.02, "Hf": 0.01, "Mo": 0.0, "Hg": 0.08}, "lowest_empty_state_shares": {"O": 0.95, "Si": 0.0, "Hf": 0.03, "Mo": 0.01, "Hg": 0.01}, "threshold_shift_V": -0.062, "largest_force_left_eV_per_angstrom": 2.032, "dopants": {"Hg": {"effective_coordination_number": 1.56, "oxygen_bond_angstrom": 2.058, "share_of_its_oxygens_on_Si": 0.5, "share_of_its_oxygens_on_Hf": 0.67}, "Mo": {"effective_coordination_number": 4.1, "oxygen_bond_angstrom": 1.802, "share_of_its_oxygens_on_Si": 0.05, "share_of_its_oxygens_on_Hf": 0.74}}, "Si_O_Si_bridges": 44, "oxygens_on_one_Si": 8, "O_O_bonds": 0}, "structure_from_the_learned_potentials": {"cell_angstrom": [10.5, 10.5, 30.0], "elements": "O O Si O O Si O O O O Si Si O Si O O Si Si Si O Si O O O Si Si O O O O Si Si O O O O Si O O O O O Si O Si Si O Si O O O O Si O O O O O O O O Si O Si Si Si O O Si O O O O O Hf O O O O O O Hf Hf Hf Hf O Hf Hf O O O O O O O Hf O Hf O O O O O O Hf O Hf Hf O O Hf O Hf O O O O O Hf Hf Hf O O Hf O O O Hf O O O Hf Hf O O Hf O O O O Hf Hf O O O O O Mo O Hg O O O O O O O O O Hg Mo Mo Mo O O Hg O Hg", "tags": "100111001101111001110010100101000110100000010100001100010110011111110101211221212111122111112222212112211222112221221111111122221112212212112222111111111111111111111111", "positions_angstrom": [[1.784, 4.58, 9.513], [4.109, 6.675, 7.431], [1.584, 4.051, 7.954], [9.57, 9.495, 12.18], [6.378, 6.181, 11.241], [1.676, 2.079, 11.202], [2.352, 7.379, 5.677], [8.678, 5.124, 7.571], [2.368, 1.49, 9.832], [8.688, 3.457, 9.659], [1.629, 8.667, 6.398], [4.283, 3.353, 12.149], [0.375, 5.576, 16.781], [1.58, 8.652, 9.586], [4.532, 9.82, 12.974], [1.655, 8.47, 8.024], [7.398, 9.168, 8.487], [2.3, 5.784, 10.48], [5.243, 0.509, 12.132], [9.121, 0.75, 14.084], [3.836, 0.393, 6.256], [2.869, 3.189, 7.486], [2.068, 5.638, 12.092], [0.127, 3.354, 7.79], [3.194, 5.851, 13.239], [7.943, 5.652, 6.207], [7.91, 9.407, 5.387], [0.204, 9.412, 9.881], [6.96, 10.434, 7.567], [1.549, 7.176, 10.193], [5.672, 6.67, 7.85], [6.789, 10.482, 5.946], [5.194, 10.15, 5.706], [2.943, 9.485, 9.889], [4.026, 7.236, 13.185], [5.534, 3.272, 6.612], [9.36, 9.889, 10.643], [0.074, 8.82, 5.91], [6.182, 8.06, 8.546], [6.534, 6.389, 6.519], [7.602, 4.289, 5.334], [2.514, 9.981, 6.004], [3.943, 3.288, 6.256], [4.83, 0.56, 10.534], [9.007, 8.393, 6.113], [3.477, 8.73, 13.614], [3.984, 0.674, 7.861], [2.973, 6.073, 6.425], [8.116, 2.613, 7.237], [3.692, 1.853, 5.502], [0.319, 2.92, 10.968], [1.999, 8.918, 13.011], [9.042, 3.619, 8.085], [3.614, 4.779, 5.602], [7.008, 1.477, 5.301], [3.897, 5.959, 10.313], [8.846, 6.849, 5.56], [2.758, 3.123, 11.749], [6.849, 0.463, 12.442], [8.65, 8.45, 7.711], [5.913, 5.393, 8.818], [3.561, 0.432, 9.47], [9.246, 0.97, 10.311], [9.277, 2.487, 10.822], [7.846, 1.48, 13.299], [5.395, 5.316, 10.361], [3.818, 0.353, 19.257], [5.226, 3.77, 10.892], [7.038, 2.917, 6.071], [7.955, 9.361, 9.983], [1.665, 5.462, 7.176], [1.948, 3.244, 15.588], [0.536, 6.002, 24.692], [5.562, 4.702, 15.505], [2.713, 4.285, 20.485], [8.176, 7.743, 22.683], [5.456, 0.748, 22.878], [4.076, 5.99, 21.086], [8.221, 2.491, 24.638], [4.334, 9.306, 21.092], [0.531, 2.502, 24.697], [0.512, 10.144, 13.496], [2.869, 7.888, 20.593], [0.256, 6.18, 18.874], [5.291, 6.21, 19.416], [0.529, 9.504, 24.699], [6.929, 4.242, 24.265], [8.206, 7.64, 20.605], [9.41, 5.936, 21.03], [6.429, 8.227, 19.85], [1.229, 4.404, 19.027], [9.241, 2.838, 21.003], [8.177, 4.24, 22.68], [8.221, 9.488, 24.644], [5.456, 4.247, 22.875], [1.678, 7.753, 24.269], [0.206, 0.75, 22.881], [2.306, 0.948, 20.579], [2.926, 7.759, 22.683], [0.357, 0.871, 19.841], [1.597, 6.325, 20.394], [8.176, 0.739, 22.685], [5.456, 7.75, 22.877], [0.096, 8.617, 15.113], [4.739, 2.315, 18.922], [0.204, 7.752, 22.882], [4.34, 2.498, 23.164], [6.927, 7.743, 24.268], [4.004, 1.747, 16.953], [1.505, 10.269, 17.739], [1.676, 0.752, 24.273], [8.226, 5.987, 24.638], [9.592, 2.497, 23.167], [4.269, 4.411, 19.039], [5.78, 2.496, 24.692], [2.972, 9.504, 24.643], [1.417, 2.783, 21.043], [4.012, 2.514, 20.928], [0.098, 2.78, 19.341], [1.672, 8.908, 16.307], [1.899, 1.584, 16.907], [10.379, 4.547, 14.178], [3.354, 8.762, 15.24], [10.445, 9.491, 19.14], [2.927, 4.25, 22.679], [2.977, 6.002, 24.633], [2.974, 2.505, 24.641], [9.594, 5.996, 23.166], [7.045, 2.199, 14.484], [1.13, 7.825, 18.026], [6.34, 2.977, 17.647], [9.59, 9.499, 23.17], [6.925, 0.742, 24.27], [9.051, 10.221, 17.97], [5.783, 5.996, 24.689], [4.344, 5.999, 23.161], [4.021, 7.662, 18.967], [0.206, 4.247, 22.881], [1.655, 9.425, 20.497], [9.375, 9.249, 20.959], [1.681, 4.25, 24.267], [4.339, 9.5, 23.168], [5.779, 9.495, 24.696], [2.927, 0.756, 22.686], [2.479, 2.264, 18.831], [6.936, 5.837, 20.668], [0.116, 2.303, 17.395], [1.062, 4.752, 15.363], [1.435, 0.311, 15.269], [8.988, 0.502, 16.164], [8.287, 4.571, 16.037], [1.322, 0.968, 12.294], [8.449, 2.557, 12.217], [9.017, 4.381, 19.006], [4.781, 1.949, 12.78], [5.462, 9.508, 17.596], [6.529, 5.964, 17.843], [6.664, 3.34, 20.167], [4.242, 4.604, 13.183], [5.36, 1.796, 15.497], [6.733, 4.524, 16.742], [8.069, 4.246, 20.567], [5.38, 9.742, 19.271], [9.293, 7.585, 18.95], [6.25, 0.763, 19.48], [7.268, 6.437, 13.005], [2.353, 5.89, 14.658], [9.035, 7.356, 14.528]]}, "structure_after_r2SCAN": {"cell_angstrom": [10.5, 10.5, 30.0], "elements": "O O Si O O Si O O O O Si Si O Si O O Si Si Si O Si O O O Si Si O O O O Si Si O O O O Si O O O O O Si O Si Si O Si O O O O Si O O O O O O O O Si O Si Si Si O O Si O O O O O Hf O O O O O O Hf Hf Hf Hf O Hf Hf O O O O O O O Hf O Hf O O O O O O Hf O Hf Hf O O Hf O Hf O O O O O Hf Hf Hf O O Hf O O O Hf O O O Hf Hf O O Hf O O O O Hf Hf O O O O O Mo O Hg O O O O O O O O O Hg Mo Mo Mo O O Hg O Hg", "tags": "100111001101111001110010100101000110100000010100001100010110011111110101211221212111122111112222212112211222112221221111111122221112212212112222111111111111111111111111", "positions_angstrom": [[1.816, 4.606, 9.514], [4.109, 6.675, 7.431], [1.584, 4.051, 7.954], [9.575, 9.422, 12.144], [6.375, 6.126, 11.288], [1.65, 2.116, 11.142], [2.352, 7.379, 5.677], [8.678, 5.124, 7.571], [2.384, 1.586, 9.782], [8.658, 3.47, 9.646], [1.629, 8.667, 6.398], [4.23, 3.38, 12.154], [0.335, 6.231, 16.597], [1.555, 8.696, 9.574], [4.573, 9.841, 12.924], [1.655, 8.47, 8.024], [7.398, 9.168, 8.487], [2.307, 5.848, 10.448], [5.257, 0.544, 12.072], [9.188, 0.835, 13.919], [3.836, 0.393, 6.256], [2.869, 3.189, 7.486], [2.115, 5.658, 12.064], [0.127, 3.354, 7.79], [3.198, 5.877, 13.236], [7.943, 5.652, 6.207], [7.91, 9.407, 5.387], [0.179, 9.473, 9.832], [6.96, 10.434, 7.567], [1.519, 7.228, 10.212], [5.672, 6.67, 7.85], [6.789, 10.482, 5.946], [5.194, 10.15, 5.706], [2.894, 9.558, 9.901], [4.064, 7.249, 13.197], [5.534, 3.272, 6.612], [9.344, 9.898, 10.625], [0.074, 8.82, 5.91], [6.182, 8.06, 8.546], [6.534, 6.389, 6.519], [7.602, 4.289, 5.334], [2.514, 9.981, 6.004], [3.943, 3.288, 6.256], [4.82, 0.606, 10.5], [9.007, 8.393, 6.113], [3.516, 8.761, 13.567], [3.984, 0.674, 7.861], [2.973, 6.073, 6.425], [8.116, 2.613, 7.237], [3.692, 1.853, 5.502], [0.301, 2.977, 10.953], [2.029, 8.918, 12.984], [9.042, 3.619, 8.085], [3.614, 4.779, 5.602], [7.008, 1.477, 5.301], [3.901, 6.076, 10.283], [8.846, 6.849, 5.56], [2.701, 3.085, 11.851], [6.868, 0.522, 12.364], [8.65, 8.45, 7.711], [5.913, 5.393, 8.818], [3.541, 0.478, 9.445], [9.216, 0.995, 10.422], [9.258, 2.544, 10.82], [7.862, 1.537, 13.204], [5.367, 5.36, 10.351], [3.641, 0.931, 19.069], [5.095, 3.824, 10.869], [7.038, 2.917, 6.071], [7.936, 9.387, 9.984], [1.665, 5.462, 7.176], [1.285, 3.515, 15.183], [0.463, 6.538, 24.341], [6.167, 5.064, 14.944], [2.653, 4.787, 20.205], [8.103, 8.28, 22.332], [5.382, 1.284, 22.527], [4.034, 6.53, 20.696], [8.147, 3.028, 24.287], [4.272, 9.834, 20.593], [0.457, 3.039, 24.346], [0.517, 10.148, 13.368], [2.714, 8.288, 20.128], [0.164, 6.566, 18.694], [5.246, 6.604, 18.999], [0.456, 10.041, 24.347], [6.855, 4.779, 23.914], [8.151, 8.159, 20.25], [9.341, 6.45, 20.656], [6.475, 8.808, 19.308], [1.222, 4.772, 18.648], [9.09, 3.322, 20.678], [8.103, 4.777, 22.329], [8.147, 10.025, 24.293], [5.382, 4.784, 22.524], [1.605, 8.29, 23.918], [0.132, 1.286, 22.53], [2.132, 1.438, 20.388], [2.853, 8.296, 22.331], [0.23, 1.348, 19.644], [1.516, 6.642, 20.229], [8.103, 1.276, 22.334], [5.382, 8.287, 22.526], [0.122, 8.841, 15.152], [4.695, 2.856, 18.623], [0.13, 8.289, 22.531], [4.267, 3.035, 22.813], [6.853, 8.28, 23.917], [3.83, 2.313, 16.667], [1.418, 10.672, 17.527], [1.603, 1.289, 23.921], [8.152, 6.524, 24.287], [9.518, 3.034, 22.816], [4.148, 4.889, 18.671], [5.706, 3.032, 24.341], [2.898, 10.041, 24.292], [1.304, 3.31, 20.71], [3.946, 3.077, 20.608], [-0.06, 3.226, 19.053], [1.731, 9.181, 16.226], [1.775, 1.932, 16.488], [10.156, 5.57, 13.851], [3.391, 8.852, 15.195], [10.413, 9.976, 18.926], [2.854, 4.787, 22.328], [2.904, 6.539, 24.282], [2.901, 3.042, 24.29], [9.52, 6.533, 22.815], [7.113, 2.115, 14.502], [1.302, 8.247, 18.188], [6.266, 3.404, 17.296], [9.516, 10.036, 22.819], [6.852, 1.279, 23.918], [8.891, 10.685, 17.857], [5.71, 6.533, 24.338], [4.27, 6.536, 22.81], [4.037, 8.125, 18.6], [0.132, 4.784, 22.53], [1.599, 9.916, 20.336], [9.292, 9.743, 20.651], [1.608, 4.787, 23.916], [4.266, 10.036, 22.817], [5.705, 10.032, 24.345], [2.853, 1.293, 22.335], [2.425, 2.581, 18.553], [6.86, 6.396, 20.302], [0.006, 2.558, 17.203], [0.733, 5.205, 15.149], [1.57, 0.506, 15.064], [8.915, 0.754, 15.979], [8.652, 4.676, 16.034], [1.272, 0.916, 12.123], [8.406, 2.694, 12.198], [8.961, 4.888, 18.718], [4.817, 1.984, 12.747], [5.124, 10.136, 17.2], [6.544, 6.288, 17.476], [6.547, 3.901, 19.806], [4.187, 4.584, 13.256], [5.3, 2.022, 15.334], [6.989, 4.839, 16.422], [7.965, 4.768, 20.27], [5.32, 10.186, 18.881], [9.283, 8.075, 18.611], [6.108, 1.238, 19.128], [7.052, 6.827, 13.042], [2.324, 5.974, 14.64], [8.77, 7.88, 14.57]]}, "run_times": ["melt and quench of 2 cells with the learned potential PET-MAD, 64 runs (168 atoms): 3,523 to 6,731 s each on 4 vCPUs (AMD EPYC, Intel Xeon).", "r²SCAN relaxation, 121 runs (168 atoms): 166 to 1,417 s each on 16 vCPUs (AMD EPYC, Intel Xeon).", "HSE06 single point, 3 runs (168 atoms): 482 to 1,076 s each on 16 vCPUs (AMD EPYC, Intel Xeon)."]}